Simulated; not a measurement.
{"formula": "YInO3", "space_group": "Pnma", "property": "infrared spectrum", "method": {"name": "r²SCAN, from the harmonic vibrations at Γ and the Born charges", "program": "dft", "known_error": "In our tests of r²SCAN on 200 measured infrared and Raman lines of 41 crystals, half of the frequencies were within 1.6% and nine in ten within 7%, soft ones worst, but no intensity was compared with a measurement."}, "notes": ["By symmetry, the optical modes are 7Ag + 5B1g + 7B2g + 5B3g, seen in Raman spectra alone; 9B1u + 7B2u + 9B3u, seen in infrared spectra alone; and 8Au, seen in neither.", "The lines are at their harmonic, transverse frequencies. Stability away from Γ wasn't calculated. Only some are described one by one, mostly the strongest. Intensities are areas, averaged over directions and for a mole of the formula as it's written. A relative one has the largest as 100, and is null where symmetry forbids the line. Brackets give the direction of the field that is absorbed. Only the main shares of the kinetic energy are given. A line with no motion named may still stretch bonds.", "The remaining notes are on the crystal's structure and ground state.", "The gap in r²SCAN is typically 20 to 30% too narrow, by our tests."], "caution": "Some of these results are doubtful; see the notes after them.", "values": {"infrared_active_lines": 25, "strongest_line_cm-1": 375, "its_intensity_km_per_mol": 659, "total_intensity_km_per_mol": 3912, "highest_polar_longitudinal_frequency_cm-1": 663, "lines": [{"frequency_cm-1": 46, "symmetry": "Au", "relative_intensity": null, "raman_active": false, "kinetic_energy": "O 53%, Y 26%, In 21%"}, {"frequency_cm-1": 62, "symmetry": "B2u (∥ b)", "relative_intensity": 42, "raman_active": false, "kinetic_energy": "O 68%, In 20%", "motion": "stretches Y–O"}, {"frequency_cm-1": 164, "symmetry": "B1u (∥ c)", "relative_intensity": 32, "raman_active": false, "kinetic_energy": "Y 42%, In 32%, O 26%", "motion": "stretches Y–O"}, {"frequency_cm-1": 227, "symmetry": "B1u (∥ c)", "relative_intensity": 40, "raman_active": false, "kinetic_energy": "O 60%, In 33%"}, {"frequency_cm-1": 246, "symmetry": "B3u (∥ a)", "relative_intensity": 34, "raman_active": false, "kinetic_energy": "O 59%, In 36%", "motion": "stretches Y–O"}, {"frequency_cm-1": 288, "symmetry": "B3u (∥ a)", "relative_intensity": 47, "raman_active": false, "kinetic_energy": "O 39%, Y 38%, In 23%"}, {"frequency_cm-1": 375, "symmetry": "B2u (∥ b)", "relative_intensity": 100, "raman_active": false, "kinetic_energy": "O 87%", "motion": "stretches Y–O and In–O"}, {"frequency_cm-1": 424, "symmetry": "B1u (∥ c)", "relative_intensity": 83, "raman_active": false, "kinetic_energy": "O 90%", "motion": "stretches Y–O"}, {"frequency_cm-1": 428, "symmetry": "B3u (∥ a)", "relative_intensity": 47, "raman_active": false, "kinetic_energy": "O 94%", "motion": "stretches Y–O"}, {"frequency_cm-1": 630, "symmetry": "B2g", "relative_intensity": null, "raman_active": true, "kinetic_energy": "O 100%", "motion": "stretches In–O"}], "all_absorbing_lines_cm-1": [62, 107, 129, 132, 164, 174, 180, 185, 186, 227, 246, 246, 288, 298, 306, 354, 375, 424, 428, 479, 525, 527, 529, 546, 588], "their_relative_intensities": [42, 5, 4, 8, 32, 1, 17, 5, 15, 40, 2, 34, 47, 11, 19, 15, 100, 83, 47, 5, 24, 0, 0, 25, 15]}, "structure": {"cell": {"a": 5.809, "b": 8.117, "c": 5.483}, "sites": [["Y", "4c", 0.065, 0.25, 0.4771], ["In", "4a", 0, 0, 0], ["O", "4c", 0.4309, 0.25, 0.6429], ["O", "8d", 0.1913, 0.5744, 0.6872]], "relaxed_in": "r²SCAN", "starting_structure": "a calculated one from the Materials Cloud three-dimensional crystals database, as copied in the data set Massive Atomic Diversity"}, "ground_state": {"method": "r²SCAN", "program": "dft", "energy_above_hull_meV_per_atom": 44, "magnetic_order": "none"}, "notes_on_the_results": {"notes": ["The second strongest line, at 424 cm⁻¹, is 83% as strong as the strongest, so a small error could make them change places.", "The Born charges, as means over directions and each element's atoms, are 3.79 for Y, 3.33 for In and −2.37 for O.", "The remaining notes are on the crystal's structure and ground state.", "Another structure of this formula, a measured one (COD 4031663) in space group P6_3cm, lies 40 meV per atom below the crystal."]}, "run_times": {"this_property": ["r²SCAN DFPT Γ-point phonons, permittivity and Born charges with their ground state (20 atoms, 36 k-points, 144-point k-mesh for the field's response in a reduced basis): 2.8 min on 16 vCPUs (AMD EPYC)."]}}